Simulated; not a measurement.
{"formula": "VMo2CoP4", "space_group": "P-3m1", "property": "altermagnetism and spin splitting", "method": {"name": "r²SCAN", "program": "dft", "known_error": "Its classing of a given order agreed with a second analysis for all 137 antiferromagnets in our tests, so it is as sure as the calculated order and structure."}, "notes": ["The remaining notes are on the crystal's structure and ground state.", "r²SCAN puts the magnetic metals Cr, Fe and Co too low in energy beside many of their compounds, so one that has been made can seem unstable, most of all where that element is among its competing phases.", "r²SCAN can give a metal moments that are too large, or that the real one lacks, and can choose the wrong order."], "values": {"is_altermagnet": false, "largest_spin_moment_within_a_sphere_μB": 0.87}, "structure": {"cell": {"a": 3.259, "c": 11.813}, "sites": [["V", "1a", 0, 0, 0], ["Mo", "2c", 0, 0, 0.2641], ["Co", "1b", 0, 0, 0.5], ["P", "2d", "1/3", "2/3", 0.1287], ["P", "2d", "1/3", "2/3", 0.3965]], "relaxed_in": "r²SCAN", "starting_structure": "a calculated one from the Open Quantum Materials Database"}, "ground_state": {"method": "r²SCAN", "program": "dft", "energy_above_hull_meV_per_atom": 14, "magnetic_order": "antiferromagnetic"}, "notes_on_the_results": {"notes": ["In the calculated order, spins are opposed in 2/3 of the V–V pairs at 3.26 Å. The real crystal's pattern can be another.", "It isn't an altermagnet, since a translation takes one spin's atoms to the other's, which makes the two spins' bands the same at every k-point. None of the orders that were searched is one."]}}